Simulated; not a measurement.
{"formula": "BaSm2NiO5", "space_group": "Immm", "property": "band gap and magnetic moments under pressure", "method": {"name": "r²SCAN+U (U = 2.4 eV on Ni), from cells of slightly less and more volume with the shape and atoms relaxed, at 0 K", "program": "our DFT code", "known_error": "In our tests of r²SCAN on nine mostly stiff crystals without moments, the gap's dE/d ln V was on average 1.0 eV from the measured one and its dE/dP 7 meV per GPa, though a soft crystal's error per GPa can be many times that, and those tests say nothing of a magnet's slopes; none of those tests used our PAW files with 4f in the core."}, "notes": ["With 4f held in the core, the band edges are those of the other electrons, and the real crystal may have a 4f level between them.", "The remaining notes are on the crystal's structure and ground state.", "Sm is calculated as trivalent, with its 4f electrons held in the core, so their moment and levels are left out. Its PAW file is pslibrary's, regenerated with an added f projector that was set by agreement with VASP.", "Sm's empty 4f level may really lie below the conduction band, and narrow the gap.", "In our tests on oxides of divalent Mn or Ni, the gap in r²SCAN with a U was mostly too narrow, by up to 1.8 eV.", "r²SCAN+U can choose the wrong magnetic order, or give one to a crystal that really has none."], "structure": {"cell": {"a": 3.809, "b": 5.869, "c": 11.584}, "sites": [["Ba", "2a", 0, 0, 0], ["Sm", "4j", 0.5, 0, 0.2974], ["Ni", "2c", 0.5, 0.5, 0], ["O", "2d", 0.5, 0, 0.5], ["O", "8l", 0, 0.2409, 0.3538]], "relaxed_in": "r²SCAN+U (U = 2.4 eV on Ni)", "starting_structure": "a measured one from the Crystallography Open Database"}, "values": {"gap_slope_with_pressure_meV_per_GPa": -31.7, "gap_slope_with_log_volume_eV": 4.36, "least_direct_gap_slope_with_log_volume_eV": 4.33, "log_moment_slope_with_log_volume": 0.04, "hydrostatic_bulk_modulus_GPa": 138}, "ground_state": {"method": "r²SCAN+U", "program": "our DFT code", "energy_above_hull_meV_per_atom": 0, "band_gap_eV": 2.65, "magnetic_order_without_4f_moments": "antiferromagnetic"}, "notes_on_the_results": {"notes": ["With 2% less and more volume (steps of 0.02 in ln V), and the shape and atoms relaxed, in the same magnetic order, the pressure changes by +2.87 and −2.63 GPa, which is a bulk modulus of 138 GPa. Each 1% of volume changes a by 0.30%, b by 0.38% and c by 0.32%.", "The r²SCAN+U gap changes by −90 meV when squeezed and by +84 meV when stretched, so dE/d ln V is 4.36 eV and dE/dP is −31.7 meV per GPa.", "The least direct gap changes by −89 meV when squeezed and by +84 meV when stretched, so its dE/d ln V is 4.33 eV and its dE/dP is −31.5 meV per GPa.", "The integral of the spin density's size, which is 0.23 μB per atom, changes by −0.09% when squeezed and by +0.09% when stretched, so d ln m/d ln V is 0.04."]}, "run_times": {"this_property": ["Our DFT code, r²SCAN+U relaxation in a fixed cell, 7 runs (18 atoms, 160 k-points, spin-polarised): from 31 s (3 steps) to 49 s (4 steps) on 16 vCPUs (AMD EPYC), summing to 4.9 min.", "Our DFT code, r²SCAN+U single point with band energies, 3 runs (18 atoms, 160 k-points, bands at 58 k-points, spin-polarised): 25 to 30 s each on 16 vCPUs (AMD EPYC), summing to 85 s.", "Together these used 1.7 vCPU-hours."]}}